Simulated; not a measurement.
{"property": "core-level binding energies and their shifts (XPS)", "surface": "fluorinated α-Al₂O₃(1-102), with 8.2 terminal F and 8.2 bridging F per nm²", "species": "The face's own top atoms, with nothing added.", "structure_from": "r²SCAN+rVV10 in our DFT code relaxed it.", "series": ["Core levels of α-Al₂O₃(1-102), changing how the surface is ended"], "slab": "The slab was cut from the bulk crystal, with 3 layers of five planes, of which the lowest is held. Some of the top layer's O were each exchanged for two F, at places that were sought with the learned potential PET-MAD and ranked in r²SCAN+rVV10. Its back has the same ending, which is held too. Here its cell has 40 F, 60 Al and 70 O in all, on 1.22 nm². The clean face is metastable, as a rearranged form of a slab of 170 atoms lies about 1.6 eV lower in r²SCAN+rVV10.", "definition": "A binding energy is the energy that takes one electron out of that atom's core shell, with the other electrons relaxed and the nuclei held, as in the main line of an X-ray photoelectron spectrum (XPS). It counts from the clean face's vacuum level, with the substrate's own lines held where they are on the clean face, as spectra are aligned in practice. A measured spectrum counts from the sample's Fermi level, and so lies several eV lower, so it's the distances between the lines here, the substrate's included, that compare with one. A shift is this line less the other, so that a positive one is a higher binding energy. Its initial-state part is the change in the depth of the shell's Kohn–Sham level without a hole, and its final-state part is the rest, which is negative where the hole is better screened. Satellites, multiplets and vibrations are left out.", "method": "Plane-wave PAW DFT in VASP 6.6.1, in r²SCAN, HSE06 and PBEsol, all on that one structure, with a cutoff of 450 eV, real-space projectors, Gaussian smearing of 0.05 eV, the Γ point, and the Coulomb kernel cut off across the vacuum. The PAW files are F, Al_GW and O. Each energy is the difference of two self-consistent total energies, with and without the hole (ΔSCF). The hole is spherical and has no spin, and the rest of the core is frozen. The runs have no spin. The electron leaves the slab. Our own classical correction turns the thin slab, with a hole in every cell, into a thick solid with one hole. It treats the hole as a charge in a layered dielectric (after Komsa and Pasquarello, Phys. Rev. Lett. 110, 095505, 2013), whose permittivity is the slab's own answer to a field in r²SCAN. With a hole the bands' fillings are held, with few or no empty bands, so VASP's warnings of too few bands and of their order are expected. The energy is minimised until a step gains under 3 meV, or for at most 16 steps (twice, if those still gain over 30), in PBEsol from the ground state's orbitals, and then in each other functional from the last one's. That aims at the state which grows out of the ground state, though where the hole pulls an empty level down, electrons can drift into it. Charges are Bader's, from critic2, and count the hole's own. They're only a rough guide to a shift, since a hole makes its atom's basin swell, and the border between two atoms of one element moves easily. A bond here is a distance within about 0.4 Å of the sum of two covalent radii.", "scale": "The calculation gives only differences, so each functional is made to match one measured line of each element, which no shift depends on: F 1s at 694.31 eV in HF gas (as given by Beach, 1985); Al 2p3/2 at 72.7 eV from the Fermi level in aluminium (as given by Preobrajenski et al., 2021), with HSE06 made to match r²SCAN on AlCl3 gas instead; O 1s at 539.9 eV in H2O gas (as given by Ozaki et al., 2016). ", "known_errors": "Our lab check was on OH, water and small molecules on oxides, half of them on TiO₂. r²SCAN missed 14 measured shifts between two lines of one element in one sample by 0.30 eV on average, or 11% of their mean size (HSE06 by 0.31 eV and PBEsol by 0.29 eV), and by 1.1 at most, and had the right sign in 14 of the 14 of 0.2 eV or more. It missed 4 distances between lines of unlike elements by 0.34 eV on average, or 0.16% (HSE06 by 0.26 eV and PBEsol by 0.53 eV), and by 0.5 at most. That met our own marks. It had no case like this one, with such a species on this sort of substrate, so these values' errors may be larger. The scale of Al is set in a metallic crystal, and carries over to other materials less well. On such scales r²SCAN's binding energies of gases were off from measurements by -0.1 to +0.1 eV for Sn, -1.2 to -0.3 eV for Ti, -1.1 to -0.3 eV for Cr, +0.3 to +0.4 eV for Fe and +0.2 to +0.9 eV for Co (at most 0.3%), and no other element was tested. A distance between such a line and another element's has that error too, and shifts between like compounds should be surer. On the molecules by which we chose the PAW files, r²SCAN's shifts differed on average from those of all-electron PySCF, whose whole core relaxes, by 0.03 eV for F (3%; 8 molecules; 0.01 eV in the final-state part alone), 0.15 eV for Al (6%; 6 molecules; 0.09 eV in the final-state part alone) and 0.03 eV for O (2%; 8 molecules; 0.05 eV in the final-state part alone). In tests on a few insulators and semiconductors, a line moved by 0.03 eV on average and 0.16 at most with the holes twice as far apart, at the same coverage (21 holes, in PBEsol); by 0.03 eV on average and 0.10 at most with a thicker slab (9 holes, in PBEsol); by 0.01 eV on average and 0.08 at most with a finer k-mesh (15 holes, in PBEsol); by 0.03 eV on average and 0.13 at most with a cutoff of 600 eV and exact projectors (9 holes, in r²SCAN). Between our thin slabs of one compound, the distance of the substrate's own lines from each other varies by up to about 0.4 eV (0.7 in SrTiO₃). A line also depends on its structure: bonds 0.02 Å shorter moved one molecule's Hf 4f by 0.22 eV.", "substrate": {"about": "Its own lines are of a hole on one atom near the clean slab's middle, which is only 6 Å under its outermost atoms, moved by their initial-state shifts to the mean of that element's atoms there.", "binding_energy_eV": {"Al 2p3/2": {"r²SCAN": 84.35, "HSE06": 84.38, "PBEsol": 83.84}, "O 1s": {"r²SCAN": 541.15, "HSE06": 541.21, "PBEsol": 540.98}}, "electronic_permittivity_in_the_slab's_middle_in_r²SCAN": 3.1}, "lines": [{"line": "F 1s", "atom": "F1", "which_is": "F bonded to Al", "atoms_like_it_with_itself": 10, "bond_lengths_ang": {"Al": [1.62]}, "height_over_the_clean_face's_outermost_heavy_atom_ang": 0.0, "binding_energy_eV": {"r²SCAN": 692.83, "HSE06": 692.79, "PBEsol": 692.7}, "in_r²SCAN": {"bader_charge_without_and_with_the_hole_e": [-0.82, 0.03], "correction_for_the_hole's_images_already_included_eV": 2.84}}, {"line": "Al 2p3/2", "atom": "Al2", "which_is": "Al bonded to 3 F and 3 O", "atoms_like_it_with_itself": 10, "bond_lengths_ang": {"F": [1.62, 1.86, 2.04], "O": [1.86, 1.91, 2.16]}, "height_over_the_clean_face's_outermost_heavy_atom_ang": -1.6, "binding_energy_eV": {"r²SCAN": 84.54, "HSE06": 84.6, "PBEsol": 84.04}, "shifts": [{"from": "the substrate's own line", "eV": {"r²SCAN": 0.19, "HSE06": 0.21, "PBEsol": 0.2}, "initial-state_part_in_r²SCAN_eV": -0.37, "final-state_part_in_r²SCAN_eV": 0.56}], "in_r²SCAN": {"bader_charge_without_and_with_the_hole_e": [2.53, 3.02], "correction_for_the_hole's_images_already_included_eV": 2.67}}, {"line": "O 1s", "atom": "O3", "which_is": "O bonded to 4 Al", "atoms_like_it_with_itself": 10, "bond_lengths_ang": {"Al": [1.86, 1.88, 1.91, 2.0]}, "height_over_the_clean_face's_outermost_heavy_atom_ang": -2.4, "binding_energy_eV": {"r²SCAN": 541.37, "HSE06": 541.42, "PBEsol": 541.19}, "shifts": [{"from": "the substrate's own line", "eV": {"r²SCAN": 0.21, "HSE06": 0.21, "PBEsol": 0.21}, "initial-state_part_in_r²SCAN_eV": -0.01, "final-state_part_in_r²SCAN_eV": 0.22}], "in_r²SCAN": {"bader_charge_without_and_with_the_hole_e": [-1.67, -0.95], "correction_for_the_hole's_images_already_included_eV": 2.6}}, {"line": "F 1s", "atom": "F4", "which_is": "F bonded to 3 Al", "atoms_like_it_with_itself": 10, "bond_lengths_ang": {"Al": [1.86, 1.94, 2.05]}, "height_over_the_clean_face's_outermost_heavy_atom_ang": -1.5, "binding_energy_eV": {"r²SCAN": 696.48, "HSE06": 696.43, "PBEsol": 696.16}, "in_r²SCAN": {"bader_charge_without_and_with_the_hole_e": [-0.89, -0.09], "correction_for_the_hole's_images_already_included_eV": 2.66}}, {"line": "Al 2p3/2", "atom": "Al5", "which_is": "Al bonded to 5 O and F", "atoms_like_it_with_itself": 10, "bond_lengths_ang": {"O": [1.83, 1.84, 1.88, 1.94, 2.0], "F": [1.94]}, "height_over_the_clean_face's_outermost_heavy_atom_ang": -3.2, "binding_energy_eV": {"r²SCAN": 84.65, "HSE06": 84.69, "PBEsol": 84.14}, "shifts": [{"from": "the substrate's own line", "eV": {"r²SCAN": 0.3, "HSE06": 0.31, "PBEsol": 0.3}, "initial-state_part_in_r²SCAN_eV": 0.15, "final-state_part_in_r²SCAN_eV": 0.15}], "in_r²SCAN": {"bader_charge_without_and_with_the_hole_e": [2.52, 2.98], "correction_for_the_hole's_images_already_included_eV": 2.54}}, {"line": "O 1s", "atom": "O6", "which_is": "O bonded to 4 Al", "atoms_like_it_with_itself": 10, "bond_lengths_ang": {"Al": [1.84, 1.85, 1.94, 2.16]}, "height_over_the_clean_face's_outermost_heavy_atom_ang": -3.5, "binding_energy_eV": {"r²SCAN": 541.02, "HSE06": 541.07, "PBEsol": 540.85}, "shifts": [{"from": "the substrate's own line", "eV": {"r²SCAN": -0.14, "HSE06": -0.14, "PBEsol": -0.13}, "initial-state_part_in_r²SCAN_eV": -0.21, "final-state_part_in_r²SCAN_eV": 0.07}], "in_r²SCAN": {"bader_charge_without_and_with_the_hole_e": [-1.66, -0.95], "correction_for_the_hole's_images_already_included_eV": 2.53}}], "agreement_of_the_functionals": {"shifts_whose_sign_they_agree_on": 4, "shifts_whose_sign_they_disagree_on": 0, "their_mean_span": "0.01 eV, or 6% of the shifts' mean size"}, "structure": {"about": "In Å, with z along the outward normal. The atoms with lines are numbered, and the slab's nearest atoms follow.", "cell_ang": [[10.798, 0.0, 0.0], [0.674, 11.272, 0.0], [0.0, 0.0, 22.0]], "atoms": ["F1 0.00 0.00 0.00", "Al2 0.33 -0.28 -1.56", "O3 7.01 -5.14 -2.39", "F4 3.93 -7.21 -1.45", "Al5 3.56 -4.57 -3.18", "O6 9.22 -5.61 -3.49", "O 2.94 -4.15 -4.85", "O 4.63 -6.04 -3.49", "Al 11.03 -5.69 -3.18", "Al 8.63 -5.17 -5.19", "O 0.30 1.39 -2.39", "Al 5.60 -6.03 -1.56", "Al 2.08 -7.05 -1.56", "F 2.17 -0.45 -1.45", "Al 6.85 -3.44 -3.18", "O 2.05 -5.38 -2.39", "O -1.36 -0.63 -2.39", "Al 8.70 -4.79 -1.56", "O 5.03 -3.35 -3.49", "Al 7.74 -6.83 -3.18", "Al 4.42 -7.95 -3.18", "F 4.45 -4.58 -1.45", "O 2.82 -2.88 -2.39", "F 0.26 -2.32 -1.45", "O 0.85 -1.10 -3.49", "F 8.63 -6.83 -1.45", "O 2.60 -7.86 -3.49", "F 10.54 -4.95 -1.45", "O 6.24 -7.63 -2.39", "O 7.13 -6.40 -4.85"]}, "run_times": ["the ground state of a slab in VASP, in PBEsol and then r²SCAN and then HSE06, with its answer to a field (170 atoms): 2,615 s on 16 vCPUs (AMD EPYC).", "a core hole of a slab in VASP, in PBEsol and then r²SCAN and then HSE06, 8 runs (170 atoms): 786 to 1,537 s each on 16 vCPUs (AMD EPYC, Intel Xeon)."]}